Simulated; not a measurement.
{"series": "A free film of HfO2 with faces that come from the fluorite cube's {100}, 8 layers of cations thick, with its lattice free, bare", "what_changes": "the phase and its face", "about": "These values are gathered from the members' own records, and the series may have further members that aren't given here. A pair of members is compared in the methods that have both. The methods disagree on it if two put it in opposite orders, each by more than any stated margin, and it's otherwise too close to tell if one is within that margin. Signs are counted likewise. A percentage is null where the mean size is within the margin. Agreement between methods doesn't show that they're right.", "quantities": [{"quantity": "the mean surface energy of its two faces, in J/m²", "methods_and_checks": ["Single points, in VASP unless another code is named, on r²SCAN+rVV10 structures that the learned potential PET-MAD searched, at 0 K with static nuclei. One-shot HSE06 is HSE06's energy and levels on r²SCAN+rVV10's orbitals, without self-consistency. r²SCAN+rVV10's bare surface energies, as means over Wulff shapes, against 17 measured on oxides, nearly all by calorimetry on powders: 28% off on average (our mark is 25%), and 7 are too large in size; the changes between them are 79% off (mark 50%), and 37 of 49 go the right way. This missed our marks. The measurements disagree too: monoclinic ZrO2 has 3.45 J/m² by its heat of solution (Radha et al., 2009), and 1.93 by that of adsorbing water (Drazin and Castro, 2015). r²SCAN+rVV10's shifts of the outer atoms, against 18 from diffraction on TiO2, Al2O3, MgO and ZnO: 64% off on average (our mark is 40%), and 12 are too large in size; 16 of 18 have the right sign. This missed our marks. A search with twice the effort, from another seed, found a lower form, by over 0.02 J/m², in 0 of 40 bare films that keep their phase. The largest gain was 0.00 J/m², or 0% of their mean surface energy. The records give the forms so found, but a film with no such start may have missed as much."], "members": [{"member": "monoclinic (P2₁/c), (001)", "r²SCAN+rVV10": 1.89, "r²SCAN": 1.633, "PBEsol": 1.568, "LDA": 1.817, "one-shot HSE06": 1.461, "HSE06": 1.456}, {"member": "polar orthorhombic (Pca2₁), (001)", "note": "It has left its phase, as it was cut. DFT relaxed no start in that phase."}, {"member": "polar orthorhombic (Pca2₁), (010)", "note": "It isn't the lowest form, as even at the crystal's own lattice a film that we count as having left this phase lies 0.13 J/m² lower in r²SCAN+rVV10.", "r²SCAN+rVV10": 2.319, "r²SCAN": 2.064, "PBEsol": 1.904, "LDA": 2.131, "one-shot HSE06": 1.917, "HSE06": 1.911}, {"member": "polar orthorhombic (Pca2₁), (100)", "r²SCAN+rVV10": 1.826, "r²SCAN": 1.542, "PBEsol": 1.468, "LDA": 1.733, "one-shot HSE06": 1.364, "HSE06": 1.358}, {"member": "tetragonal (P4₂/nmc), (001)", "note": "It has left its phase, as it was cut, and its middle fits the polar orthorhombic (Pmn2₁) crystal. The levels' k-mesh misses the film's lowest empty level, so its electron affinity and gap aren't given."}, {"member": "tetragonal (P4₂/nmc), (110)", "note": "It isn't the lowest form, as even at the crystal's own lattice a film that we count as having left this phase lies 0.62 J/m² lower in r²SCAN+rVV10.", "r²SCAN+rVV10": 2.071, "r²SCAN": 1.812, "PBEsol": 1.718, "LDA": 1.96, "one-shot HSE06": 1.654, "HSE06": 1.65}], "agreement": {"margin": 0.02, "all methods": {"on_each_member's_sign": {"agree": 4, "disagree": 0}, "on_each_pair's_order": {"agree": 6, "disagree": 0}}, "r²SCAN against r²SCAN+rVV10": {"on_each_member's_sign": {"agree": 4, "disagree": 0}, "on_each_pair's_order": {"agree": 6, "disagree": 0}, "mean_difference": -0.264, "mean_absolute_difference_as_percent_of_the_mean_size": 13.0, "mean_absolute_difference_in_changes_between_members_as_percent_of_their_mean_size": 5.4}, "PBEsol against r²SCAN+rVV10": {"on_each_member's_sign": {"agree": 4, "disagree": 0}, "on_each_pair's_order": {"agree": 6, "disagree": 0}, "mean_difference": -0.362, "mean_absolute_difference_as_percent_of_the_mean_size": 17.9, "mean_absolute_difference_in_changes_between_members_as_percent_of_their_mean_size": 17.1}, "LDA against r²SCAN+rVV10": {"on_each_member's_sign": {"agree": 4, "disagree": 0}, "on_each_pair's_order": {"agree": 6, "disagree": 0}, "mean_difference": -0.116, "mean_absolute_difference_as_percent_of_the_mean_size": 5.7, "mean_absolute_difference_in_changes_between_members_as_percent_of_their_mean_size": 21.9}, "one-shot HSE06 against r²SCAN+rVV10": {"on_each_member's_sign": {"agree": 4, "disagree": 0}, "on_each_pair's_order": {"agree": 6, "disagree": 0}, "mean_difference": -0.427, "mean_absolute_difference_as_percent_of_the_mean_size": 21.1, "mean_absolute_difference_in_changes_between_members_as_percent_of_their_mean_size": 11.6}, "HSE06 against r²SCAN+rVV10": {"on_each_member's_sign": {"agree": 4, "disagree": 0}, "on_each_pair's_order": {"agree": 6, "disagree": 0}, "mean_difference": -0.433, "mean_absolute_difference_as_percent_of_the_mean_size": 21.4, "mean_absolute_difference_in_changes_between_members_as_percent_of_their_mean_size": 11.6}}}, {"quantity": "the film's energy over the compound's usual crystal, in meV per cation", "methods_and_checks": ["Single points, in VASP unless another code is named, on r²SCAN+rVV10 structures that the learned potential PET-MAD searched, at 0 K with static nuclei. One-shot HSE06 is HSE06's energy and levels on r²SCAN+rVV10's orbitals, without self-consistency. r²SCAN+rVV10's bare surface energies, as means over Wulff shapes, against 17 measured on oxides, nearly all by calorimetry on powders: 28% off on average (our mark is 25%), and 7 are too large in size; the changes between them are 79% off (mark 50%), and 37 of 49 go the right way. This missed our marks. The measurements disagree too: monoclinic ZrO2 has 3.45 J/m² by its heat of solution (Radha et al., 2009), and 1.93 by that of adsorbing water (Drazin and Castro, 2015). r²SCAN+rVV10's shifts of the outer atoms, against 18 from diffraction on TiO2, Al2O3, MgO and ZnO: 64% off on average (our mark is 40%), and 12 are too large in size; 16 of 18 have the right sign. This missed our marks. A search with twice the effort, from another seed, found a lower form, by over 0.02 J/m², in 0 of 40 bare films that keep their phase. The largest gain was 0.00 J/m², or 0% of their mean surface energy. The records give the forms so found, but a film with no such start may have missed as much."], "members": [{"member": "monoclinic (P2₁/c), (001)", "r²SCAN+rVV10": 388.7, "r²SCAN": 335.8, "PBEsol": 322.6, "LDA": 373.8, "one-shot HSE06": 300.4, "HSE06": 299.4}, {"member": "polar orthorhombic (Pca2₁), (001)", "note": "It has left its phase, as it was cut. DFT relaxed no start in that phase.", "r²SCAN+rVV10": 388.8, "r²SCAN": 336.0, "PBEsol": 322.7, "LDA": 373.8, "one-shot HSE06": 300.7, "HSE06": 299.7}, {"member": "polar orthorhombic (Pca2₁), (010)", "note": "It isn't the lowest form, as even at the crystal's own lattice a film that we count as having left this phase lies 0.13 J/m² lower in r²SCAN+rVV10.", "r²SCAN+rVV10": 521.0, "r²SCAN": 485.5, "PBEsol": 451.1, "LDA": 486.2, "one-shot HSE06": 465.6, "HSE06": 465.0}, {"member": "polar orthorhombic (Pca2₁), (100)", "r²SCAN+rVV10": 404.7, "r²SCAN": 365.6, "PBEsol": 349.4, "LDA": 390.2, "one-shot HSE06": 340.6, "HSE06": 340.0}, {"member": "tetragonal (P4₂/nmc), (001)", "note": "It has left its phase, as it was cut, and its middle fits the polar orthorhombic (Pmn2₁) crystal. The levels' k-mesh misses the film's lowest empty level, so its electron affinity and gap aren't given.", "r²SCAN+rVV10": 366.7, "r²SCAN": 329.0, "PBEsol": 308.5, "LDA": 343.9, "one-shot HSE06": 308.0, "HSE06": 307.1}, {"member": "tetragonal (P4₂/nmc), (110)", "note": "It isn't the lowest form, as even at the crystal's own lattice a film that we count as having left this phase lies 0.62 J/m² lower in r²SCAN+rVV10.", "r²SCAN+rVV10": 548.0, "r²SCAN": 515.2, "PBEsol": 483.4, "LDA": 512.1, "one-shot HSE06": 491.1, "HSE06": 489.4}], "agreement": {"margin": 3.0, "all methods": {"on_each_member's_sign": {"agree": 6, "disagree": 0}, "on_each_pair's_order": {"agree": 12, "disagree": 2, "too_close_to_tell": 1}}, "r²SCAN against r²SCAN+rVV10": {"on_each_member's_sign": {"agree": 6, "disagree": 0}, "on_each_pair's_order": {"agree": 14, "disagree": 0, "too_close_to_tell": 1}, "mean_difference": -41.8, "mean_absolute_difference_as_percent_of_the_mean_size": 9.6, "mean_absolute_difference_in_changes_between_members_as_percent_of_their_mean_size": 11.7}, "PBEsol against r²SCAN+rVV10": {"on_each_member's_sign": {"agree": 6, "disagree": 0}, "on_each_pair's_order": {"agree": 14, "disagree": 0, "too_close_to_tell": 1}, "mean_difference": -63.4, "mean_absolute_difference_as_percent_of_the_mean_size": 14.5, "mean_absolute_difference_in_changes_between_members_as_percent_of_their_mean_size": 7.4}, "LDA against r²SCAN+rVV10": {"on_each_member's_sign": {"agree": 6, "disagree": 0}, "on_each_pair's_order": {"agree": 14, "disagree": 0, "too_close_to_tell": 1}, "mean_difference": -23.0, "mean_absolute_difference_as_percent_of_the_mean_size": 5.3, "mean_absolute_difference_in_changes_between_members_as_percent_of_their_mean_size": 13.2}, "one-shot HSE06 against r²SCAN+rVV10": {"on_each_member's_sign": {"agree": 6, "disagree": 0}, "on_each_pair's_order": {"agree": 12, "disagree": 2, "too_close_to_tell": 1}, "mean_difference": -68.6, "mean_absolute_difference_as_percent_of_the_mean_size": 15.7, "mean_absolute_difference_in_changes_between_members_as_percent_of_their_mean_size": 20.0}, "HSE06 against r²SCAN+rVV10": {"on_each_member's_sign": {"agree": 6, "disagree": 0}, "on_each_pair's_order": {"agree": 12, "disagree": 2, "too_close_to_tell": 1}, "mean_difference": -69.5, "mean_absolute_difference_as_percent_of_the_mean_size": 15.9, "mean_absolute_difference_in_changes_between_members_as_percent_of_their_mean_size": 19.9}}}, {"quantity": "the film's gap, in eV", "methods_and_checks": ["Single points, in VASP unless another code is named, on r²SCAN+rVV10 structures that the learned potential PET-MAD searched, at 0 K with static nuclei. One-shot HSE06 is HSE06's energy and levels on r²SCAN+rVV10's orbitals, without self-consistency. The crystals' ionisation energies in HSE06, one-shot or self-consistent, against 9 from photoemission on oxides and GaN: 7% off on average (our mark is 10%), and 3 are too large in size; the changes between them are 71% off (mark 50%), and 24 of 27 go the right way. This missed our marks. A search with twice the effort, from another seed, found a lower form, by over 0.02 J/m², in 0 of 40 bare films that keep their phase. The largest gain was 0.00 J/m², or 0% of their mean surface energy. The records give the forms so found, but a film with no such start may have missed as much. One-shot gaps are wider than self-consistent ones by 10% in TiO2, 32% in CeO2, and within 5% of them in our other compounds that had both."], "members": [{"member": "monoclinic (P2₁/c), (001)", "r²SCAN+rVV10": 4.46, "one-shot HSE06": 5.69, "HSE06": 5.56}, {"member": "polar orthorhombic (Pca2₁), (001)", "note": "It has left its phase, as it was cut. DFT relaxed no start in that phase.", "r²SCAN+rVV10": 4.46, "one-shot HSE06": 5.69, "HSE06": 5.56}, {"member": "polar orthorhombic (Pca2₁), (010)", "note": "It isn't the lowest form, as even at the crystal's own lattice a film that we count as having left this phase lies 0.13 J/m² lower in r²SCAN+rVV10.", "r²SCAN+rVV10": 4.3, "one-shot HSE06": 5.49, "HSE06": 5.38}, {"member": "polar orthorhombic (Pca2₁), (100)", "r²SCAN+rVV10": 4.62, "one-shot HSE06": 5.88, "HSE06": 5.77}, {"member": "tetragonal (P4₂/nmc), (001)", "note": "It has left its phase, as it was cut, and its middle fits the polar orthorhombic (Pmn2₁) crystal. The levels' k-mesh misses the film's lowest empty level, so its electron affinity and gap aren't given."}, {"member": "tetragonal (P4₂/nmc), (110)", "note": "It isn't the lowest form, as even at the crystal's own lattice a film that we count as having left this phase lies 0.62 J/m² lower in r²SCAN+rVV10.", "r²SCAN+rVV10": 4.16, "one-shot HSE06": 5.43, "HSE06": 5.31}], "agreement": {"margin": 0.05, "all methods": {"on_each_member's_sign": {"agree": 5, "disagree": 0}, "on_each_pair's_order": {"agree": 9, "disagree": 0, "too_close_to_tell": 1}}, "one-shot HSE06 against r²SCAN+rVV10": {"on_each_member's_sign": {"agree": 5, "disagree": 0}, "on_each_pair's_order": {"agree": 9, "disagree": 0, "too_close_to_tell": 1}, "mean_difference": 1.24, "mean_absolute_difference_as_percent_of_the_mean_size": 28.1, "mean_absolute_difference_in_changes_between_members_as_percent_of_their_mean_size": 17.6}, "HSE06 against r²SCAN+rVV10": {"on_each_member's_sign": {"agree": 5, "disagree": 0}, "on_each_pair's_order": {"agree": 9, "disagree": 0, "too_close_to_tell": 1}, "mean_difference": 1.12, "mean_absolute_difference_as_percent_of_the_mean_size": 25.4, "mean_absolute_difference_in_changes_between_members_as_percent_of_their_mean_size": 17.6}}}, {"quantity": "the crystal's ionisation energy through the film's faces, as their mean, in eV", "methods_and_checks": ["Single points, in VASP unless another code is named, on r²SCAN+rVV10 structures that the learned potential PET-MAD searched, at 0 K with static nuclei. One-shot HSE06 is HSE06's energy and levels on r²SCAN+rVV10's orbitals, without self-consistency. The crystals' ionisation energies in HSE06, one-shot or self-consistent, against 9 from photoemission on oxides and GaN: 7% off on average (our mark is 10%), and 3 are too large in size; the changes between them are 71% off (mark 50%), and 24 of 27 go the right way. This missed our marks. A search with twice the effort, from another seed, found a lower form, by over 0.02 J/m², in 0 of 40 bare films that keep their phase. The largest gain was 0.00 J/m², or 0% of their mean surface energy. The records give the forms so found, but a film with no such start may have missed as much. One-shot gaps are wider than self-consistent ones by 10% in TiO2, 32% in CeO2, and within 5% of them in our other compounds that had both."], "members": [{"member": "monoclinic (P2₁/c), (001)", "r²SCAN+rVV10": 7.93, "one-shot HSE06": 8.67, "HSE06": 8.66}, {"member": "polar orthorhombic (Pca2₁), (001)", "note": "It has left its phase, as it was cut. DFT relaxed no start in that phase."}, {"member": "polar orthorhombic (Pca2₁), (010)", "note": "It isn't the lowest form, as even at the crystal's own lattice a film that we count as having left this phase lies 0.13 J/m² lower in r²SCAN+rVV10.", "r²SCAN+rVV10": 7.87, "one-shot HSE06": 8.63, "HSE06": 8.63}, {"member": "polar orthorhombic (Pca2₁), (100)", "r²SCAN+rVV10": 8.26, "one-shot HSE06": 9.01, "HSE06": 9.03}, {"member": "tetragonal (P4₂/nmc), (001)", "note": "It has left its phase, as it was cut, and its middle fits the polar orthorhombic (Pmn2₁) crystal. The levels' k-mesh misses the film's lowest empty level, so its electron affinity and gap aren't given."}, {"member": "tetragonal (P4₂/nmc), (110)", "note": "It isn't the lowest form, as even at the crystal's own lattice a film that we count as having left this phase lies 0.62 J/m² lower in r²SCAN+rVV10.", "r²SCAN+rVV10": 8.37, "one-shot HSE06": 9.08, "HSE06": 9.11}], "agreement": {"margin": 0.05, "all methods": {"on_each_member's_sign": {"agree": 4, "disagree": 0}, "on_each_pair's_order": {"agree": 5, "disagree": 0, "too_close_to_tell": 1}}, "one-shot HSE06 against r²SCAN+rVV10": {"on_each_member's_sign": {"agree": 4, "disagree": 0}, "on_each_pair's_order": {"agree": 5, "disagree": 0, "too_close_to_tell": 1}, "mean_difference": 0.74, "mean_absolute_difference_as_percent_of_the_mean_size": 9.1, "mean_absolute_difference_in_changes_between_members_as_percent_of_their_mean_size": 8.7}, "HSE06 against r²SCAN+rVV10": {"on_each_member's_sign": {"agree": 4, "disagree": 0}, "on_each_pair's_order": {"agree": 5, "disagree": 0, "too_close_to_tell": 1}, "mean_difference": 0.75, "mean_absolute_difference_as_percent_of_the_mean_size": 9.3, "mean_absolute_difference_in_changes_between_members_as_percent_of_their_mean_size": 7.7}}}, {"quantity": "the mean strain of the free lattice, in per cent", "methods_and_checks": ["Single points, in VASP unless another code is named, on r²SCAN+rVV10 structures that the learned potential PET-MAD searched, at 0 K with static nuclei. One-shot HSE06 is HSE06's energy and levels on r²SCAN+rVV10's orbitals, without self-consistency. It hasn't been checked against measurements. A search with twice the effort, from another seed, found a lower form, by over 0.02 J/m², in 0 of 40 bare films that keep their phase. The largest gain was 0.00 J/m², or 0% of their mean surface energy. The records give the forms so found, but a film with no such start may have missed as much."], "members": [{"member": "monoclinic (P2₁/c), (001)", "r²SCAN+rVV10": -0.86}, {"member": "polar orthorhombic (Pca2₁), (001)", "note": "It has left its phase, as it was cut. DFT relaxed no start in that phase.", "r²SCAN+rVV10": -0.55}, {"member": "polar orthorhombic (Pca2₁), (010)", "note": "It isn't the lowest form, as even at the crystal's own lattice a film that we count as having left this phase lies 0.13 J/m² lower in r²SCAN+rVV10.", "r²SCAN+rVV10": 0.12}, {"member": "polar orthorhombic (Pca2₁), (100)", "r²SCAN+rVV10": 0.04}, {"member": "tetragonal (P4₂/nmc), (001)", "note": "It has left its phase, as it was cut, and its middle fits the polar orthorhombic (Pmn2₁) crystal. The levels' k-mesh misses the film's lowest empty level, so its electron affinity and gap aren't given.", "r²SCAN+rVV10": 0.61}, {"member": "tetragonal (P4₂/nmc), (110)", "note": "It isn't the lowest form, as even at the crystal's own lattice a film that we count as having left this phase lies 0.62 J/m² lower in r²SCAN+rVV10.", "r²SCAN+rVV10": -1.29}]}, {"quantity": "the polar shift in the film's middle, as a percentage of the crystal's", "methods_and_checks": ["Single points, in VASP unless another code is named, on r²SCAN+rVV10 structures that the learned potential PET-MAD searched, at 0 K with static nuclei. One-shot HSE06 is HSE06's energy and levels on r²SCAN+rVV10's orbitals, without self-consistency. It hasn't been checked against measurements. A search with twice the effort, from another seed, found a lower form, by over 0.02 J/m², in 0 of 40 bare films that keep their phase. The largest gain was 0.00 J/m², or 0% of their mean surface energy. The records give the forms so found, but a film with no such start may have missed as much."], "members": [{"member": "polar orthorhombic (Pca2₁), (001)", "note": "It has left its phase, as it was cut. DFT relaxed no start in that phase."}, {"member": "polar orthorhombic (Pca2₁), (010)", "note": "It isn't the lowest form, as even at the crystal's own lattice a film that we count as having left this phase lies 0.13 J/m² lower in r²SCAN+rVV10.", "r²SCAN+rVV10": 100.0}, {"member": "polar orthorhombic (Pca2₁), (100)", "r²SCAN+rVV10": 91.0}]}]}